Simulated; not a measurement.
{"material": "amorphous As₁₃Se₅₆S₃₁", "nominal_atomic_percent": {"As": 13.0, "S": 31.0, "Se": 56.0}, "how_its_cells_were_made": "A learned potential (a NEP) cooled 6 melts of about 100 atoms (starting temperature 1200 K) at 0.7 K/ps, under 0.3 GPa, and another, PET-MAD, annealed them. VASP, in r²SCAN+rVV10 without spin, then relaxed each glass's atoms and volume at 0 K. The melts were cooled under a load, which was chosen to bring six trial glasses near their measured densities. So fast a quench leaves more disorder than a real glass has, and the composition may really crystallise or unmix.", "cell": "Number 1 of 6. One cell's values scatter about the glass's.", "atoms_in_the_cell": {"As": 12, "S": 30, "Se": 54}, "structure": {"method": "A learned potential's quench, last relaxed in r²SCAN+rVV10 by our DFT code.", "cubic_cell_side_angstrom": 14.008, "positions_angstrom": {"As": [[3.02, 13.99, 8.01], [4.37, 13.18, 3.55], [9.88, 9.49, 0.9], [9.54, 7.95, 7.29], [12.88, 5.61, 13.56], [2.97, 12.94, 0.16], [1.11, 12.28, 5.91], [5.65, 6.91, 5.48], [2.56, 7.3, 9.51], [9.61, 6.11, 12.18], [6.41, 9.98, 7.12], [0.41, 8.59, 11.78]], "S": [[3.39, 6.16, 1.46], [0.61, 0.27, 11.64], [7.02, 8.7, 5.35], [1.68, 9.25, 8.61], [6.25, 4.38, 1.97], [4.76, 7.81, 9.15], [8.8, 4.29, 9.38], [2.28, 11.4, 1.65], [6.84, 12.12, 10.09], [0.31, 6.73, 0.87], [10.51, 9.75, 6.36], [7.76, 11.77, 6.6], [6.67, 10.96, 1.64], [9.13, 6.1, 1.68], [8.87, 1.35, 1.17], [10.21, 4.28, 10.87], [2.96, 0.93, 4.07], [11.14, 13.22, 2.43], [7.56, 12.3, 4.66], [5.08, 0.93, 8.05], [4.1, 2.97, 13.61], [8.21, 1.04, 7.13], [11.01, 7.51, 9.11], [10.75, 12.13, 12.33], [12.23, 9.11, 9.19], [10.69, 7.43, 1.53], [1.29, 0.13, 3.18], [1.08, 10.23, 4.93], [7.26, 12.49, 12.04], [9.18, 13.47, 1.9]], "Se": [[11.45, 0.11, 4.45], [8.95, 2.2, 5.41], [13.7, 6.36, 11.35], [13.13, 10.45, 3.87], [13.81, 8.73, 0.12], [8.62, 9.29, 12.89], [2.97, 4.48, 2.95], [8.16, 9.32, 8.69], [7.96, 9.31, 2.34], [12.98, 0.15, 7.99], [3.37, 9.53, 1.02], [5.47, 3.28, 5.11], [0.74, 4.53, 3.3], [2.39, 6.29, 6.19], [4.58, 2.93, 7.27], [3.59, 4.11, 10.31], [12.69, 1.29, 11.39], [6.35, 0.17, 4.46], [1.0, 3.63, 7.65], [13.05, 4.83, 8.28], [6.93, 0.68, 12.26], [3.63, 8.14, 5.28], [5.33, 10.23, 0.01], [4.93, 13.85, 1.29], [0.15, 12.17, 8.17], [2.81, 8.16, 11.77], [12.67, 11.88, 13.43], [5.59, 6.24, 7.85], [10.27, 10.19, 11.44], [0.24, 12.05, 11.72], [9.6, 0.93, 8.85], [3.3, 13.03, 10.25], [11.3, 3.82, 7.11], [6.2, 3.59, 13.93], [10.86, 13.07, 8.29], [11.25, 3.77, 3.31], [9.4, 4.59, 0.06], [7.62, 4.17, 5.5], [4.78, 11.26, 10.05], [9.06, 1.35, 12.95], [7.36, 6.42, 11.44], [11.66, 8.84, 4.62], [1.3, 0.5, 0.97], [5.52, 6.49, 1.93], [12.7, 2.07, 3.92], [3.25, 4.73, 12.55], [1.78, 2.71, 9.66], [0.42, 6.28, 5.03], [12.28, 2.02, 13.59], [6.95, 4.26, 10.6], [3.41, 12.02, 6.65], [10.9, 5.21, 5.27], [0.04, 3.52, 13.91], [13.82, 8.67, 7.64]]}}, "density": {"method": "The volume that VASP's r²SCAN+rVV10 gave after the learned potential's quench.", "known_error": "It was about 4% under the measured density in 32 chalcogenide glasses and films.", "g_per_cm3": 3.7}, "thermal_conductivity": {"method": "Calculated by the harmonic theory of Allen and Feldman, in r²SCAN+rVV10 without spin, by our plane-wave PAW DFT code. That relaxed the cell's atoms again at its volume, to 0.003 eV/Å, and found its force constants by perturbation theory, at 300 eV and Γ. They were interpolated to 4×4×4 wavevectors, with the long-ranged forces of the Born charges. A mode's diffusivity sums its couplings to the others by the heat flux, and we gave that sum's delta function a Gaussian's standard deviation of 0.45 meV, which is four spacings of the lower half of the modes. The modes have Bose–Einstein statistics, and the structure is frozen at every temperature. Anharmonicity, the long free paths of sound waves, any electrons' heat and a film's interfaces are left out.", "known_error": "It usually reads low, and it failed its check on changes. For about 35 chalcogenide glasses and films at room temperature, it gave a median of about 0.75 of the measured value, and 0.6 to 1.15 for eight in ten. Most bulk selenides read about 0.7, as did Ge₂Sb₂Te₅, the best-measured film, while one laboratory's films and two Te-rich glasses mostly read high. It followed the changes among bulk Ge–Ga–Se glasses, but among like tellurides it did worse than assuming none. Other temperatures are unchecked, and many such glasses soften or crystallise below 600 K.", "at_300_k_w_per_m_k": 0.13, "along_x_y_and_z_at_300_k_w_per_m_k": [0.156, 0.122, 0.112], "by_temperature_w_per_m_k": {"100 K": 0.122, "150 K": 0.126, "200 K": 0.128, "250 K": 0.129, "300 K": 0.13, "400 K": 0.13, "500 K": 0.131, "600 K": 0.131}}, "dielectric_response": {"method": "Perturbation theory in r²SCAN+rVV10 by our DFT code, on one shifted k-point, with the ions' part from the harmonic modes at Γ. One soft mode can dominate that part in a cell.", "known_error": "These weren't checked against measurements, and defect levels in a quenched cell's gap can inflate them. In 99 chalcogenide cells the electronic constant was a median 6% above that of a method in VASP, and the static one 9%.", "electronic_dielectric_constant": 6.66, "static_dielectric_constant": 7.79, "mean_born_charges_e": {"As": 1.53, "S": -0.41, "Se": -0.11}}, "run_times": ["r²SCAN+rVV10 relaxation, perturbation theory with a field and Allen–Feldman sums in our DFT code (96 atoms): 878 s on 16 vCPUs (AMD EPYC)."]}